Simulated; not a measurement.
{"formula": "Sr3In8Al3", "space_group": "Immm", "property": "relaxed structure and formation energy", "method": {"name": "r²SCAN", "program": "dft", "known_error": "On alloys and other crystals with few anions or none in our tests, it missed measured formation enthalpies by 0.05 eV per atom and volumes by 1.5% on average. Its competing phases and elements may have used any of our builds. Put on one zero, their energies agreed within 0.13 meV per atom in nine of ten, but about one magnetic run in fifty ended in another state."}, "notes": ["A learned potential took the relaxation's first steps, and DFT finished it. No distortion of lower symmetry was looked for, except any that an order of spins or orbitals brings, so the crystal may be unstable against one.", "The hull is built from a list of measured and predicted phases of these elements, in the same method. Most of those were relaxed by a learned potential and then loosely by DFT, which in a few left the potential's cell as it was.", "The states at the Fermi level are averaged over about 0.1 eV.", "A label such as Sr1 counts that element's sites, in the structure's order.", "The formation energy is relative to fcc Sr (ferromagnetic in r²SCAN, unlike the real metal; the moments lower that metal by about 8 meV per Sr atom), tetragonal In and fcc Al.", "Our list of phases has no other structure of this formula, so none was compared."], "values": {"formation_energy_eV_per_atom": -0.33, "energy_above_hull_meV_per_atom": 82, "cohesive_energy_eV_per_atom": 2.86, "band_gap_eV": 0.0, "states_at_fermi_level_per_eV_per_atom": 0.38, "unenhanced_sommerfeld_coefficient_mJ_per_K2_per_mol_of_atoms": 0.89, "density_g_per_cm3": 5.7, "volume_Å3_per_atom": 26.29, "magnetic_order": "none", "dimensions_of_bonding": 3, "is_polar": false, "nearest_neighbours_Å": {"In–Al": 2.88, "In–In": 2.93, "Sr–Al": 3.35, "Sr–In": 3.47}, "neighbours": {"Sr1": "12 In (8 at 3.54 and 4 at 3.66 Å), 4 Al at 4.21 Å and 2 Sr at 4.23 Å", "Sr2": "4 Al (2 at 3.35 and 2 at 3.61 Å), 12 In at 3.47 to 4.05 Å and 1 Sr at 4.23 Å", "In1": "3 In (2 at 2.97 and 1 at 3.04 Å), 3 Al (1 at 3.00 and 2 at 3.09 Å) and 4 Sr (2 at 3.47, 1 at 3.66 and 1 at 3.92 Å) [1 more In at 3.75 Å]", "In2": "1 Al at 2.88 Å, 4 In (1 at 2.93, 2 at 2.97 and 1 at 3.04 Å) and 4 Sr (2 at 3.54 and 2 at 3.55 Å)", "Al1": "4 In at 3.00 Å, 4 Al at 3.18 Å and 4 Sr at 3.61 Å", "Al2": "6 In (2 at 2.88 and 4 at 3.09 Å), 2 Al at 3.18 Å and 2 Sr at 3.35 Å"}, "lowest_mixture_of_other_formulas": [{"formula": "SrIn2", "space_group": "P6_3/mmc", "share_of_atoms": 0.429, "formation_energy_eV_per_atom": -0.621, "structure_is_from": "the Materials Project"}, {"formula": "SrIn4", "space_group": "I4/mmm", "share_of_atoms": 0.357, "formation_energy_eV_per_atom": -0.407, "structure_is_from": "the Materials Project"}, {"formula": "Al", "share_of_atoms": 0.214}], "energy_above_that_mixture_meV_per_atom": 82}, "structure": {"cell": {"a": 4.881, "b": 10.947, "c": 13.775}, "sites": [["Sr", "2a", 0, 0, 0], ["Sr", "4i", 0, 0, 0.3072], ["In", "8l", 0, 0.2867, 0.1362], ["In", "8l", 0, 0.3664, 0.3472], ["Al", "2d", 0.5, 0, 0.5], ["Al", "4h", 0, 0.1865, 0.5]], "relaxed_in": "r²SCAN", "before_relaxation": {"source": "a calculated one from the Alexandria database", "space_group": "Immm", "cell": {"a": 4.819, "b": 11.251, "c": 13.93}, "sites": [["Sr", "2a", 0, 0, 0], ["Sr", "4i", 0, 0, 0.3089], ["In", "8l", 0, 0.2884, 0.1357], ["In", "8l", 0, 0.3682, 0.3476], ["Al", "2d", 0.5, 0, 0.5], ["Al", "4h", 0, 0.1864, 0.5]]}}, "notes_on_the_results": {"notes": ["No moments survive from a start with parallel spins."]}, "run_times": {"relaxation_and_ground_state": ["The learned potential PET-MAD, first guess at the structure, which DFT may not use (14 atoms): 11 s on 4 vCPUs (Intel Xeon).", "r²SCAN single point, 2 runs (14 atoms): 9 s (96 k-points, light settings) and 18 s (45 k-points, spin-polarised) on 4 vCPUs.", "r²SCAN single point, 2 runs (14 atoms): 8 s (96 k-points, spin-polarised, light settings) and 11 s (288 k-points) on 16 vCPUs (AMD EPYC).", "r²SCAN relaxation, 2 runs (14 atoms, 5 steps): 16 s (288 k-points) and 17 s (135 k-points) on 16 vCPUs (AMD EPYC).", "r²SCAN single point with band energies (14 atoms, 135 k-points, bands at 114 k-points): 20 s on 16 vCPUs (AMD EPYC).", "Together these used 22 vCPU-minutes."]}}